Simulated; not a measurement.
{"reaction": "Ga(CH2Ph)Cl2 → GaCl2 + CH2Ph", "what": "Loss of CH2Ph from (benzyl)dichlorogallium as a radical, in the gas", "ligands": {"CH2Ph": "benzyl"}, "about": "Each species is calculated as one uncharged molecule in vacuum, in its lowest form found, whatever its form in a real solid, liquid or vapour. Molecules are chosen to fill series, and some have never been made.", "series": ["Loss of CH2Ph from M(CH2Ph)Cl2 as a radical, in the gas", "Loss of X from GaCl2X as a radical, in the gas"], "method": {"program": "The DFT code, in Gaussian basis sets, with all electrons and scalar relativity (X2C).", "structures": "Shapes, conformers and spins were searched with the learned potential OrbMol-v2. The lowest few of each spin were then relaxed in PBE0-D3(BJ), which also gave the harmonic vibrations. That used x2c-TZVPPall on C and H, and the energies' basis on other atoms.", "energies": "Single points on those structures, each with a search for lower electronic states, in x2c-TZVPPall (quadruple zeta from K on) with added diffuse functions, and with no counterpoise correction. Open shells are unrestricted, and so is a singlet where that lowers it. Each species has the spin that is lowest in ωB97M-V, which is the main method. ωB97M(2) is a double hybrid.", "CCSD(T)": "On restricted Hartree–Fock orbitals, in x2c-TZVPPall, plus MP2's change on going to x2c-QZVPPall with added diffuse functions. Hf to Hg instead have cc-pwCVTZ-PP and cc-pwCVQZ-PP, with core potentials. The valence is correlated, with any shells just under it, and the rest is frozen. It isn't extrapolated to a complete basis.", "thermal_terms": "An ideal gas at 1 bar, of rigid rotors with PBE0-D3(BJ)'s unscaled harmonic vibrations. The entropy of modes under about 100 cm⁻¹ is damped by Grimme's formula. Only one conformer counts, so entropies and free energies of floppy molecules are rough. All the methods share these terms, and the spin–orbit shift.", "charges_and_bond_orders": "Intrinsic charges and spin populations come from the DFT code's own form of intrinsic atomic orbitals, and bond orders are Wiberg–Mayer indices in similar orbitals.", "spin_orbit_coupling": "Only degenerate radicals' first-order lowering is counted, from their PBE0 orbitals, or for a free atom from the DFT code's built-in PBE atom."}, "check_against_measurements": "This reaction counts as unchecked, as the check had too few cases like it. On 36 measured main-group bond enthalpies (nearly all to H, halogens or alkyls, and none of them to Ga or In), ωB97M-V is off by a mean of 10 kJ/mol (3.1%), and passes the marks that were set beforehand.", "check_of_the_search": "Of 139 random reactions that were searched again, with 2.5 times the effort and other random starts, 0 of 263 species and 2 of 32 saddles came out over 4 kJ/mol lower. The largest fall in a barrier was 41 kJ/mol (13%). The reaction enthalpies moved by a mean of 0.1 kJ/mol (0.04%). That leaves out 1 whose repeat hadn't ended.", "products_less_reactants": {"enthalpy_at_298_K_kJ_per_mol": {"ωB97M-V": 257.4, "PBE0-D3(BJ)": 247.6, "r²SCAN-D4": 232.0, "ωB97M(2)": 266.7, "CCSD(T)": 267.1}, "agreement": "The 5 values agree on its sign. They span 35 kJ/mol, or 14% of ωB97M-V's.", "its_parts_kJ_per_mol": {"ωB97M-V electronic energy": 268.5, "spin–orbit shift": 0.0, "PBE0-D3(BJ) zero-point energy": -11.0, "heating to 298 K": -0.1}, "PBE0-D3(BJ)_entropy_at_298_K_J_per_mol_K": 175, "ωB97M-V_Gibbs_energy_at_1_bar_kJ_per_mol": {"298 K": 205, "500 K": 167, "700 K": 128}, "D3(BJ)_dispersion's_part_of_PBE0's_value_kJ_per_mol": 12.6}, "the_broken_bond_in_PBE0-D3(BJ)": {"ligand": "CH2Ph", "distances_Å": {"Ga–C": 1.951}, "bond_order": 0.83, "relaxed_force_constant_N_per_m": 229, "ligand's_intrinsic_charge_e": -0.22, "ligand's_Bader_charge_e": -0.3, "electronic_energy_to_part_the_unrelaxed_fragments_kJ_per_mol": 306, "their_relaxation_afterwards_kJ_per_mol": {"the rest": -2, "the ligand": -46}}, "ceilings_on_the_rate": {"method": "A rough ceiling, as no path was searched: the equilibrium constant, times the rate at which the two products would rejoin if every collision of hard spheres 5 Å across did so, and at most kT/h. A barrier to rejoining, a change of spin or the need to line up makes the real rate lower, perhaps by powers of ten. It's the forward rate alone, in the high-pressure limit, so a small molecule at a reactor's pressure can be far slower, and a surface far faster. The rates aren't checked against measurements, and an error of 10 kJ/mol changes one 8-fold at 300 °C. The methods share their entropies, whose error can be tenfold too, and isn't in the spread.", "200 °C": {"log10_of_the_rate_per_s": {"ωB97M-V": -9.3, "PBE0-D3(BJ)": -8.2, "r²SCAN-D4": -6.5, "ωB97M(2)": -10.3, "CCSD(T)": -10.3}, "spread_across_methods_in_powers_of_ten": 3.9, "in_ωB97M-V": {"set_by": "the products' parting", "ΔH_kJ_per_mol": 256, "log10_of_the_prefactor_of_exp(−ΔH/RT)_per_s": 19.0}}, "300 °C": {"log10_of_the_rate_per_s": {"ωB97M-V": -4.2, "PBE0-D3(BJ)": -3.4, "r²SCAN-D4": -1.9, "ωB97M(2)": -5.1, "CCSD(T)": -5.1}, "spread_across_methods_in_powers_of_ten": 3.2, "in_ωB97M-V": {"set_by": "the products' parting", "ΔH_kJ_per_mol": 255, "log10_of_the_prefactor_of_exp(−ΔH/RT)_per_s": 19.0}}, "400 °C": {"log10_of_the_rate_per_s": {"ωB97M-V": -0.7, "PBE0-D3(BJ)": 0.0, "r²SCAN-D4": 1.3, "ωB97M(2)": -1.4, "CCSD(T)": -1.5}, "spread_across_methods_in_powers_of_ten": 2.7, "in_ωB97M-V": {"set_by": "the products' parting", "ΔH_kJ_per_mol": 254, "log10_of_the_prefactor_of_exp(−ΔH/RT)_per_s": 19.0}}}, "species": [{"species": "Ga(CH2Ph)Cl2", "name": "(benzyl)dichlorogallium", "formula": "C7H7Cl2Ga", "spin": "singlet", "starts_relaxed": {"by the learned potential": 32, "by DFT, until clearly higher": 3}, "in_PBE0-D3(BJ)": {"bonds_to_the_centre": [{"ligand": "CH2Ph", "count": 1, "distances_Å": {"Ga–C": 1.951}, "bond_order": 0.83, "relaxed_force_constant_N_per_m": 229, "ligand's_intrinsic_charge_e": -0.22}, {"ligand": "Cl", "count": 2, "distances_Å": {"Ga–Cl": 2.131}, "bond_order": 0.98, "relaxed_force_constant_N_per_m": 236, "ligand's_intrinsic_charge_e": -0.32}], "angles_degrees": {"C–Ga–Cl": [122], "Cl–Ga–Cl": [115]}, "centre's_charge_e": {"intrinsic": 0.85, "Bader": 1.48}, "dipole_moment_D": 2.88, "highest_filled_level_eV": -7.08, "orbital_gap_eV": 5.61, "zero_point_energy_kJ_per_mol": 318.4, "entropy_at_298_K_J_per_mol_K": 441, "strongest_harmonic_infrared_bands_[cm⁻¹,km/mol]": [[388, 43], [430, 84], [484, 31], [719, 40], [781, 30]], "atoms_Å": "Ga 0.000 0.000 0.000; C 0.571 -2.914 1.901; C 0.852 -4.259 1.729; C 1.984 -4.653 1.032; C 2.833 -3.689 0.507; C 2.551 -2.344 0.678; C 1.420 -1.937 1.383; C 1.098 -0.483 1.539; H -0.318 -2.614 2.446; H 0.183 -5.003 2.143; H 2.204 -5.705 0.898; H 3.720 -3.986 -0.039; H 3.217 -1.596 0.261; H 0.526 -0.285 2.445; H 1.993 0.138 1.532; Cl 0.842 0.628 -1.854; Cl -2.119 -0.224 -0.009"}}, {"species": "GaCl2", "name": "gallium dichloride", "formula": "Cl2Ga", "spin": "doublet", "⟨S²⟩_in_ωB97M-V": 0.754, "starts_relaxed": {"by the learned potential": 8, "by DFT, until clearly higher": 3}, "in_PBE0-D3(BJ)": {"bonds_to_the_centre": [{"ligand": "Cl", "count": 2, "distances_Å": {"Ga–Cl": 2.154}, "bond_order": 1.04, "relaxed_force_constant_N_per_m": 208, "ligand's_intrinsic_charge_e": -0.29}], "angles_degrees": {"Cl–Ga–Cl": [119]}, "centre's_charge_e": {"intrinsic": 0.58, "Bader": 1.1}, "centre's_intrinsic_spin_population": 0.69, "dipole_moment_D": 1.74, "highest_filled_level_eV": -7.15, "orbital_gap_eV": 2.98, "zero_point_energy_kJ_per_mol": 5.3, "entropy_at_298_K_J_per_mol_K": 302, "strongest_harmonic_infrared_bands_[cm⁻¹,km/mol]": [[113, 4], [363, 22], [412, 102]], "atoms_Å": "Ga 0.000 0.000 0.000; Cl -2.016 -0.518 0.554; Cl 1.107 -1.304 -1.309"}}, {"species": "CH2Ph", "name": "benzyl radical", "formula": "C7H7", "smiles": "[CH2]c1ccccc1", "spin": "doublet", "⟨S²⟩_in_ωB97M-V": 0.791}], "run_times": ["search over shapes, conformers and spins, with the learned potential OrbMol-v2, 3 runs (3 to 17 atoms): 12 to 126 s each on 4 vCPUs (AMD EPYC, Intel Xeon).", "PBE0-D3(BJ) relaxations and vibrations, in the DFT code (17 atoms): 421 s on 8 vCPUs (AMD EPYC).", "single points in four functionals, with PBE0's charges and bond orders, in the DFT code (17 atoms): 140 s on 8 vCPUs (AMD EPYC).", "PBE0-D3(BJ) relaxations and vibrations, in the DFT code, 2 runs (3 to 14 atoms): 71 to 91 s each on 4 vCPUs (AMD EPYC).", "single points in four functionals, with PBE0's charges and bond orders, in the DFT code, 2 runs (3 to 14 atoms): 21 to 86 s each on 4 vCPUs (AMD EPYC).", "CCSD(T) in a triple-zeta basis, and MP2 in a quadruple-zeta one, in the DFT code (17 atoms): 353 s on 32 vCPUs (AMD EPYC).", "CCSD(T) in a triple-zeta basis, and MP2 in a quadruple-zeta one, in the DFT code (3 atoms): 15 s on 4 vCPUs (AMD EPYC).", "CCSD(T) in a triple-zeta basis, and MP2 in a quadruple-zeta one, in the DFT code (14 atoms): 287 s on 16 vCPUs (AMD EPYC).", "PBE0-D3(BJ) single points of the two unrelaxed fragments, in the DFT code (3 atoms): 8 s on 4 vCPUs (AMD EPYC)."]}